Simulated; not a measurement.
{"formula": "(H3O)ReO4", "space_group": "P-1", "property": "spin–orbit splittings at the band edges", "method": {"name": "r²SCAN with spin–orbit coupling", "program": "dft", "known_error": "In our tests on 11 semiconductors with no atom heavier than tellurium, r²SCAN's split-off energies were typically 5% under the measured ones (in Carrier and Wei, arXiv:cond-mat/0403409), while its gaps are usually too narrow, and its spin splittings have had only one test against measurement (Sakano et al., arXiv:1205.3005)."}, "notes": ["The bands, and so the gap, were made self-consistent with spin–orbit coupling, with no atom moved.", "The crystal has an inversion, which with time reversal keeps every level twofold, so no band's spins are split.", "Coordinates of k are in the reciprocal axes of the conventional cell.", "The remaining notes are on the crystal's structure and ground state.", "In a crystal of molecules, the gap in r²SCAN+rVV10 was typically 35 to 45% narrower than by G₀W₀ in our tests."], "values": {"r²SCAN_gap_without_the_coupling_eV": 4.51, "r²SCAN_gap_with_the_coupling_eV": 4.48, "valence_top_at": "near k = (0.1, 0.15, −0.29)", "conduction_bottom_at": "Γ", "valence_spin_splitting_meV": 0, "valence_spin_splitting_coefficient_α_eV_Å": 0, "conduction_spin_splitting_meV": 0, "conduction_spin_splitting_coefficient_α_eV_Å": 0}, "structure": {"cell": {"a": 5.743, "b": 6.097, "c": 6.968, "alpha": 63.88, "beta": 67.56, "gamma": 87.87}, "sites": [["Re", "2i", 0.1354, 0.3819, 0.2463], ["O", "2i", 0.1539, 0.5695, 0.5956], ["O", "2i", 0.09, 0.2546, 0.0811], ["O", "2i", 0.2587, 0.1754, 0.4353], ["O", "2i", 0.3413, 0.6621, 0.065], ["O", "2i", 0.3654, 0.1091, 0.7812], ["H", "2i", 0.2611, 0.1866, 0.8801], ["H", "2i", 0.3165, 0.1407, 0.6477], ["H", "2i", 0.3473, 0.9258, 0.8861]], "relaxed_in": "r²SCAN+rVV10", "starting_structure": "a calculated one from the Alexandria database"}, "ground_state": {"method": "r²SCAN+rVV10", "program": "dft", "energy_above_hull_meV_per_atom": 0, "magnetic_order": "none"}, "notes_on_the_results": {"notes": ["Without the coupling, neither edge is a threefold level that lies clear of the other bands, so no split-off energy is given."]}, "run_times": {"this_property": ["r²SCAN single point (18 atoms, 4×4×4 k-mesh): 12 s on 4 vCPUs (Intel Xeon).", "r²SCAN single point (18 atoms, 210 k-points): 14 s on 16 vCPUs (Intel Xeon).", "r²SCAN single point with band energies, 2 runs (18 atoms, 4×4×4 k-mesh): 9 s (bands at 197 k-points) and 9 s (bands at 37 k-points) on 16 vCPUs (Intel Xeon).", "r²SCAN single point with band energies (18 atoms, 4×4×4 k-mesh, bands at 15 k-points): 14 s on 4 vCPUs (Intel Xeon).", "r²SCAN+SOC single point with band energies (18 atoms, 4×4×4 k-mesh, with a search for the band edges over many further k-points): 28 s on 16 vCPUs (Intel Xeon).", "Together these used 18 vCPU-minutes."]}}